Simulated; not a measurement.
{"material": "amorphous Fe₇₄B₁₃Co₇Nb₆", "nominal_atomic_percent": {"B": 13.0, "Co": 7.0, "Fe": 74.0, "Nb": 6.0}, "how_its_cells_were_made": "The learned potential PET-OMat-S 1.0 cooled 4 melts of about 100 atoms (starting temperature 2500 to 2700 K) at 68 to 73 K/ps, with its pressure corrected to DFT's, to 45% of their starting temperature, and then to 300 K in a few ps. VASP, in r²SCAN at one k-point, with collinear spin from a ferromagnetic start, then relaxed each glass's atoms and volume at 0 K. So fast a quench leaves more disorder than a real glass has, and the composition may really crystallise or unmix.", "cell": "Number 4 of 4. One cell's values scatter about the glass's.", "atoms_in_the_cell": {"B": 13, "Co": 7, "Fe": 74, "Nb": 6}, "structure": {"method": "A learned potential's quench, relaxed in r²SCAN by VASP.", "cubic_cell_side_angstrom": 10.444, "positions_angstrom": {"B": [[10.09, 6.12, 7.72], [7.86, 2.69, 1.05], [3.9, 10.36, 9.1], [7.49, 7.75, 2.35], [8.11, 2.41, 8.36], [7.07, 2.6, 5.48], [2.2, 10.22, 4.04], [8.81, 6.14, 4.6], [4.07, 1.67, 1.31], [5.35, 5.12, 6.57], [2.69, 1.96, 6.1], [0.02, 8.42, 10.04], [0.92, 3.25, 3.43]], "Co": [[5.69, 4.13, 4.77], [8.71, 9.66, 10.16], [8.62, 7.25, 0.34], [9.52, 1.82, 6.99], [2.44, 10.05, 7.73], [1.68, 8.84, 2.56], [0.54, 1.89, 1.97]], "Fe": [[8.88, 6.05, 2.47], [9.6, 9.61, 6.29], [8.86, 4.67, 0.43], [0.06, 7.44, 3.78], [7.15, 2.05, 3.48], [5.2, 3.84, 8.18], [2.35, 6.5, 3.09], [9.31, 8.7, 1.99], [1.35, 2.35, 7.89], [6.38, 1.72, 7.54], [8.03, 4.24, 4.35], [2.96, 5.29, 1.01], [8.19, 0.11, 8.06], [0.99, 3.9, 10.2], [0.86, 7.26, 1.15], [5.18, 9.96, 7.18], [4.93, 1.96, 5.42], [3.36, 8.36, 4.15], [6.58, 6.27, 1.03], [9.56, 3.99, 8.43], [0.35, 10.19, 0.81], [0.26, 10.19, 8.58], [4.04, 8.24, 8.97], [6.12, 1.48, 1.43], [2.36, 1.86, 4.1], [3.47, 3.89, 6.32], [4.29, 10.04, 0.7], [9.52, 4.8, 6.23], [3.5, 8.13, 6.59], [9.67, 7.26, 6.13], [0.71, 4.87, 1.92], [6.75, 6.22, 3.68], [3.5, 10.44, 5.6], [2.31, 6.51, 9.65], [3.14, 3.89, 9.24], [1.36, 8.82, 5.48], [7.32, 3.9, 6.98], [7.02, 3.63, 9.73], [6.7, 7.79, 9.4], [4.9, 5.89, 9.77], [9.54, 2.34, 4.63], [5.57, 7.06, 7.43], [3.8, 7.61, 1.08], [4.49, 6.27, 5.06], [9.28, 3.34, 2.42], [3.78, 1.67, 7.75], [2.77, 4.34, 3.89], [7.27, 9.9, 3.13], [8.63, 0.8, 1.7], [8.19, 8.16, 4.4], [1.35, 4.89, 7.88], [2.14, 9.1, 10.15], [7.37, 1.24, 9.99], [0.06, 4.98, 4.12], [6.75, 9.18, 1.01], [4.84, 3.69, 0.64], [4.94, 1.72, 9.75], [6.82, 4.12, 2.16], [0.99, 0.75, 5.94], [10.37, 6.13, 9.68], [5.43, 8.0, 2.84], [2.55, 3.08, 1.74], [7.89, 5.86, 8.55], [1.1, 3.38, 5.7], [7.21, 6.14, 6.0], [4.68, 5.45, 2.58], [3.54, 5.91, 7.65], [5.97, 9.99, 9.35], [2.41, 0.47, 2.03], [4.69, 2.85, 3.04], [9.23, 8.03, 8.41], [7.44, 8.42, 6.96], [5.73, 8.48, 5.2], [1.24, 7.79, 7.9]], "Nb": [[2.26, 1.36, 10.09], [10.3, 10.39, 3.65], [9.71, 1.97, 10.0], [4.73, 0.16, 3.26], [1.78, 6.18, 5.66], [7.3, 0.27, 5.45]]}}, "density": {"method": "The volume that VASP's r²SCAN gave after the learned potential's quench.", "known_error": "Against 31 measured amorphous metals it was 3% high on average, and its root-mean-square error in a change was 9%.", "g_per_cm3": 7.64}}